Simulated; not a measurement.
{"formula": "CsYMnS3", "space_group": "Cmcm", "property": "magnetic ordering temperature, exchange couplings and magnons", "method": {"name": "r²SCAN linear response, with a classical Monte Carlo", "program": "The DFT code and UppASD 6.0.2", "known_error": "On insulators it came within a fifth of the measured ordering temperature for 10 of 16 in our first test, but within a quarter for only 3 of 11 in a second, where it gave 0.5 to 5 times the measured one."}, "notes": ["The spins are turned slightly, with all the electrons free to relax, and the energy is mapped on E = −Σ J e·e over pairs of unit vectors, so a positive J favours parallel spins.", "The magnons are from linear spin-wave theory without anisotropy.", "The response is on a k-mesh of 45 points, with 252 empty bands and a smearing of 0.05 eV.", "The Curie–Weiss temperature is much rougher than an ordering temperature, and can have the wrong sign where couplings compete.", "A coupling's neighbours are the number of such pairs that an atom of its first site has, on average.", "With the same couplings, quantum spins S would have mean-field and Curie–Weiss temperatures (S + 1)/S times as large as these classical ones.", "For Cr, Mn, Fe and Ni, r²SCAN's couplings are about 1.1 to 1.7 times too strong (judging by Alaei et al., arXiv:2504.15764). Classical spins order too low, which partly hides that in the temperature.", "The remaining notes are on the crystal's structure and ground state.", "Without a U, the gap in r²SCAN+rVV10 of a compound with moments on an open d shell can be several times too narrow.", "r²SCAN+rVV10 can choose the wrong magnetic order, or give one to a crystal that really has none."], "caution": "Some of these results are doubtful; see the notes after them.", "values": {"neel_temperature_K": 105, "mean_field_temperature_K": 273, "curie_weiss_temperature_K": -350, "model_keeps_the_order": true, "magnon_bandwidth_meV": 33, "fastest_magnon_speed_km_per_s": 20, "slowest_magnon_speed_km_per_s": 0.77, "mean_spins_with_what_they_induce_μB": {"Mn": 4.89}, "chief_couplings": [{"pair": "Mn–Mn", "distance_Å": 4.03, "neighbours": 2, "spins": "opposed", "J_meV": -27.7}, {"pair": "Mn–Mn", "distance_Å": 5.47, "neighbours": 2, "spins": "parallel", "J_meV": -5.1}, {"pair": "Mn–Mn", "distance_Å": 6.79, "neighbours": 4, "spins": "opposed", "J_meV": -6.2}, {"pair": "Mn–Mn", "distance_Å": 8.55, "neighbours": 4, "spins": "half opposed", "J_meV": -0.14}]}, "structure": {"cell": {"a": 4.026, "b": 15.242, "c": 10.645}, "sites": [["Cs", "4c", 0, 0.2628, 0.25], ["Y", "4a", 0, 0, 0], ["Mn", "4c", 0, 0.5409, 0.25], ["S", "4c", 0, 0.9518, 0.25], ["S", "8f", 0, 0.3837, 0.5573]], "relaxed_in": "r²SCAN+rVV10", "starting_structure": "a calculated one, made by putting other elements into a structure from the Materials Project or the Crystallography Open Database and relaxing it with the learned potential PET-OMat"}, "ground_state": {"method": "r²SCAN+rVV10", "program": "dft", "energy_above_hull_meV_per_atom": 0, "magnetic_order": "antiferromagnetic"}, "notes_on_the_results": {"notes": ["In this calculation it is an insulator.", "All of one atom's couplings add up to: Mn +70.7 meV. In such a sum each counts as positive where it favours this order. The model fades them out between 7 and 14 Å, and each sum is of the faded ones, though the chief couplings are given whole. In the model, parallel spins lie 81 meV per spin above this order, with the structure held.", "In the model this order is stable against every small turn, so no spiral, canting or other order lies lower.", "In one direction its order has next to no stiffness, since its layers or chains are hardly coupled or since couplings cancel, and a lone layer or chain of such spins never quite orders. So the Monte Carlo's figure is only an estimate: the temperature at which the order spreads across the finite sample that was simulated, or across one of its layers. Whether and where the real crystal orders would depend on its anisotropy and on quantum fluctuations, which are left out."]}, "run_times": {"this_property": ["r²SCAN single point (24 atoms, 24 k-points, spin-polarised, light settings): 12 s on 16 vCPUs (Intel Xeon).", "r²SCAN single point with exchange couplings (24 atoms, 45 k-points, spin-polarised): 8.2 min on 16 vCPUs (Intel Xeon).", "UppASD, classical Heisenberg Monte Carlo temperature scan with the model's ground state and spin waves (4 spins and 140 couplings per cell, supercells of some thousands of spins): 25 s on 16 vCPUs (Intel Xeon).", "Together these used 2.3 vCPU-hours."]}}